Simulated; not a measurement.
{"material": "amorphous Sc₀.₆Sn₀.₄O₁.₇ on GaN", "family": "amorphous insulators on GaN and silicon carbide", "design": {"channel": "GaN", "host": "Sc", "guest": "Sn", "share": 0.4, "nitrogen": 0}, "what": "one periodic stack of amorphous Sc₀.₆Sn₀.₄O₁.₇ and GaN(0001), with two interfaces", "formula": "Ga120Sc24Sn16H18N120O77", "method": "Quenched from the melt with the learned potential PET-MAD, and partly relaxed in r²SCAN with the channel's inner planes held. The barriers use this stack's line-up, HSE06 edges for the channel, and dielectric-dependent PBE0 edges for the vibrating glass. The channel is two mirrored halves, whose backs are capped with hydrogen and face each other across a gap.", "check_against_measurements": {"summary": "Barriers for holes were compared with 18 photoemission values from three groups, mostly of simple oxides on GaN. A change of insulator within one group's values was 0.63 eV off, against 1.03 eV for predicting no change, but among the metal oxides alone it was hardly better than predicting no change. Barriers for electrons failed the same check (1.6 eV off, no better than no change), and oxynitrides, the interface's own dipole and the other properties are unchecked.", "properties": {"barrier for holes": {"bar": "missed, with an error in a change of 0.63 eV, where 0.5 was allowed and predicting no change gives 1.03", "least_change_taken_as_resolved": "0.65 eV"}}, "failed": {"barrier for electrons": "an error in a change of 1.63 eV, against a bar of 0.50 and 1.60 for predicting no change"}}, "known_limit": "Against 12 measured cases on GaN and SiC, ten of this method's conduction edges were within about 0.8 eV, as often high as low. MgO's was about 3 eV too low, and that of an oxide of Al and Ti 1.5 eV too high. So a change in the barrier for electrons between insulators was no better than predicting none.", "caveats": ["By our own rule, a cell is partly crystallised if its cations' strongest Bragg peak is over half a perfect crystal's. Glassy ones have 0.15 to 0.4 of it, and some lie between.", "The hybrid's gaps of these glasses can miss those of real films by about 2 eV either way. Silica's is 9.9 eV against a measured 8.9 (Afanas'ev and Stesmans, 2000), and MgO's barriers on GaN are 2.3 eV for holes and 0.1 for electrons, against a measured 1.2 and 2.8 (Supardan and colleagues, 2019)."], "quench_ps": 13.8, "partly_crystallised": false, "strongest_bragg_peak_of_the_cations": 0.319, "barriers_ev": {"electrons": 0.711, "holes": 0.78}, "r2scan_gap_at_one_k_point_ev": 2.363, "largest_force_left_ev_angstrom": 0.033, "structure_from_learned_potential": {"lattice_angstrom": [[9.567, 5.524, 0.0], [-9.567, 5.524, 0.0], [0.0, 0.0, 46.885]], "sites_fractional": [["Ga", 0.9973, 0.4993, 0.5991], ["Ga", 0.1598, 0.826, 0.6027], ["Ga", 0.002, 0.9999, 0.5986], ["Ga", 0.1682, 0.3319, 0.5975], ["Ga", 0.3341, 0.6633, 0.5983], ["Ga", 0.3372, 0.1662, 0.5997], ["Ga", 0.5011, 0.4956, 0.5967], ["Ga", 0.6636, 0.8321, 0.5969], ["Ga", 0.4985, 0.9952, 0.5991], ["Ga", 0.6668, 0.3261, 0.5971], ["Ga", 0.8317, 0.664, 0.5975], ["Ga", 0.8367, 0.1661, 0.5977], ["N", 0.1665, 0.6655, 0.5865], ["N", 0.3288, 0.9931, 0.5868], ["N", 0.1688, 0.1648, 0.5852], ["N", 0.3347, 0.4984, 0.5841], ["N", 0.4972, 0.83, 0.5841], ["N", 0.5009, 0.3286, 0.5838], ["N", 0.6662, 0.6654, 0.5844], ["N", 0.8348, 0.9981, 0.5847], ["N", 0.6662, 0.1593, 0.584], ["N", 0.8316, 0.4976, 0.5847], ["N", 0.0001, 0.8313, 0.5851], ["N", 0.0019, 0.3355, 0.5845], ["Ga", 0.1667, 0.6673, 0.544], ["Ga", 0.3321, 0.9984, 0.5443], ["Ga", 0.1673, 0.1664, 0.5433], ["Ga", 0.3335, 0.5001, 0.5428], ["Ga", 0.4994, 0.8332, 0.5428], ["Ga", 0.4997, 0.3321, 0.5427], ["Ga", 0.6668, 0.6665, 0.5428], ["Ga", 0.834, 0.0, 0.543], ["Ga", 0.6663, 0.1652, 0.5429], ["Ga", 0.8333, 0.4997, 0.543], ["Ga", 0.001, 0.8335, 0.5435], ["Ga", 0.0003, 0.334, 0.5431], ["N", 0.0, 0.5, 0.5294], ["N", 0.1667, 0.8333, 0.5294], ["N", 0.0, 0.0, 0.5294], ["N", 0.1667, 0.3333, 0.5294], ["N", 0.3333, 0.6667, 0.5294], ["N", 0.3333, 0.1667, 0.5294], ["N", 0.5, 0.5, 0.5294], ["N", 0.6667, 0.8333, 0.5294], ["N", 0.5, 0.0, 0.5294], ["N", 0.6667, 0.3333, 0.5294], ["N", 0.8333, 0.6667, 0.5294], ["N", 0.8333, 0.1667, 0.5294], ["Ga", 0.0, 0.5, 0.4876], ["Ga", 0.1667, 0.8333, 0.4876], ["Ga", 0.0, 0.0, 0.4876], ["Ga", 0.1667, 0.3333, 0.4876], ["Ga", 0.3333, 0.6667, 0.4876], ["Ga", 0.3333, 0.1667, 0.4876], ["Ga", 0.5, 0.5, 0.4876], ["Ga", 0.6667, 0.8333, 0.4876], ["Ga", 0.5, 0.0, 0.4876], ["Ga", 0.6667, 0.3333, 0.4876], ["Ga", 0.8333, 0.6667, 0.4876], ["Ga", 0.8333, 0.1667, 0.4876], ["N", 0.1667, 0.6667, 0.474], ["N", 0.3333, 1.0, 0.474], ["N", 0.1667, 0.1667, 0.474], ["N", 0.3333, 0.5, 0.474], ["N", 0.5, 0.8333, 0.474], ["N", 0.5, 0.3333, 0.474], ["N", 0.6667, 0.6667, 0.474], ["N", 0.8333, 1.0, 0.474], ["N", 0.6667, 0.1667, 0.474], ["N", 0.8333, 0.5, 0.474], ["N", 0.0, 0.8333, 0.474], ["N", 1.0, 0.3333, 0.474], ["Ga", 0.1667, 0.6667, 0.4323], ["Ga", 0.3333, 1.0, 0.4323], ["Ga", 0.1667, 0.1667, 0.4323], ["Ga", 0.3333, 0.5, 0.4323], ["Ga", 0.5, 0.8333, 0.4323], ["Ga", 0.5, 0.3333, 0.4323], ["Ga", 0.6667, 0.6667, 0.4323], ["Ga", 0.8333, 1.0, 0.4323], ["Ga", 0.6667, 0.1667, 0.4323], ["Ga", 0.8333, 0.5, 0.4323], ["Ga", 0.0, 0.8333, 0.4323], ["Ga", 1.0, 0.3333, 0.4323], ["N", 0.0, 0.5, 0.4186], ["N", 0.1667, 0.8333, 0.4186], ["N", 0.0, 0.0, 0.4186], ["N", 0.1667, 0.3333, 0.4186], ["N", 0.3333, 0.6667, 0.4186], ["N", 0.3333, 0.1667, 0.4186], ["N", 0.5, 0.5, 0.4186], ["N", 0.6667, 0.8333, 0.4186], ["N", 0.5, 0.0, 0.4186], ["N", 0.6667, 0.3333, 0.4186], ["N", 0.8333, 0.6667, 0.4186], ["N", 0.8333, 0.1667, 0.4186], ["Ga", 0.0, 0.5, 0.3769], ["Ga", 0.1667, 0.8333, 0.3769], ["Ga", 0.0, 0.0, 0.3769], ["Ga", 0.1667, 0.3333, 0.3769], ["Ga", 0.3333, 0.6667, 0.3769], ["Ga", 0.3333, 0.1667, 0.3769], ["Ga", 0.5, 0.5, 0.3769], ["Ga", 0.6667, 0.8333, 0.3769], ["Ga", 0.5, 0.0, 0.3769], ["Ga", 0.6667, 0.3333, 0.3769], ["Ga", 0.8333, 0.6667, 0.3769], ["Ga", 0.8333, 0.1667, 0.3769], ["N", 0.1667, 0.6667, 0.3632], ["N", 0.3333, 1.0, 0.3632], ["N", 0.1667, 0.1667, 0.3632], ["N", 0.3333, 0.5, 0.3632], ["N", 0.5, 0.8333, 0.3632], ["N", 0.5, 0.3333, 0.3632], ["N", 0.6667, 0.6667, 0.3632], ["N", 0.8333, 1.0, 0.3632], ["N", 0.6667, 0.1667, 0.3632], ["N", 0.8333, 0.5, 0.3632], ["N", 0.0, 0.8333, 0.3632], ["N", 1.0, 0.3333, 0.3632], ["H", 0.3333, 1.0, 0.3414], ["H", 0.1667, 0.1667, 0.3414], ["H", 0.3333, 0.5, 0.3414], ["H", 0.5, 0.8333, 0.3414], ["H", 0.6667, 0.6667, 0.3414], ["H", 0.6667, 0.1667, 0.3414], ["H", 0.8333, 0.5, 0.3414], ["H", 0.0, 0.8333, 0.3414], ["H", 1.0, 0.3333, 0.3414], ["Ga", 0.9992, 0.5006, 0.9981], ["Ga", 0.168, 0.8354, 0.0], ["Ga", 0.0026, 0.0029, 0.0013], ["Ga", 0.1676, 0.3363, 0.9994], ["Ga", 0.3349, 0.6708, 0.0011], ["Ga", 0.3359, 0.1693, 0.0002], ["Ga", 0.5011, 0.5016, 0.0002], ["Ga", 0.6687, 0.8348, 0.0015], ["Ga", 0.5008, 0.0013, 0.0015], ["Ga", 0.6663, 0.3369, 0.9992], ["Ga", 0.8347, 0.6688, 0.0003], ["Ga", 0.8321, 0.1658, 0.0005], ["N", 0.1646, 0.6666, 0.013], ["N", 0.3339, 0.001, 0.0141], ["N", 0.1691, 0.171, 0.0133], ["N", 0.3336, 0.5022, 0.0135], ["N", 0.5021, 0.8355, 0.0145], ["N", 0.4999, 0.3353, 0.0141], ["N", 0.6676, 0.6676, 0.0141], ["N", 0.8363, 0.0026, 0.0145], ["N", 0.6673, 0.1701, 0.0134], ["N", 0.8348, 0.5016, 0.013], ["N", 0.0017, 0.8346, 0.0138], ["N", 0.9996, 0.3344, 0.0129], ["Ga", 0.1659, 0.6663, 0.055], ["Ga", 0.3332, 0.0, 0.0555], ["Ga", 0.1674, 0.1676, 0.0552], ["Ga", 0.3335, 0.5, 0.0552], ["Ga", 0.5004, 0.8335, 0.0559], ["Ga", 0.5002, 0.3335, 0.0554], ["Ga", 0.6668, 0.6665, 0.0555], ["Ga", 0.834, 0.0007, 0.0558], ["Ga", 0.667, 0.1676, 0.0553], ["Ga", 0.8337, 0.5, 0.0549], ["Ga", 0.0003, 0.8331, 0.0554], ["Ga", 0.0002, 0.3339, 0.0549], ["N", 0.0, 0.5, 0.069], ["N", 0.1667, 0.8333, 0.069], ["N", 0.0, 0.0, 0.069], ["N", 0.1667, 0.3333, 0.069], ["N", 0.3333, 0.6667, 0.069], ["N", 0.3333, 0.1667, 0.069], ["N", 0.5, 0.5, 0.069], ["N", 0.6667, 0.8333, 0.069], ["N", 0.5, 0.0, 0.069], ["N", 0.6667, 0.3333, 0.069], ["N", 0.8333, 0.6667, 0.069], ["N", 0.8333, 0.1667, 0.069], ["Ga", 0.0, 0.5, 0.1108], ["Ga", 0.1667, 0.8333, 0.1108], ["Ga", 0.0, 0.0, 0.1108], ["Ga", 0.1667, 0.3333, 0.1108], ["Ga", 0.3333, 0.6667, 0.1108], ["Ga", 0.3333, 0.1667, 0.1108], ["Ga", 0.5, 0.5, 0.1108], ["Ga", 0.6667, 0.8333, 0.1108], ["Ga", 0.5, 0.0, 0.1108], ["Ga", 0.6667, 0.3333, 0.1108], ["Ga", 0.8333, 0.6667, 0.1108], ["Ga", 0.8333, 0.1667, 0.1108], ["N", 0.1667, 0.6667, 0.1244], ["N", 0.3333, 1.0, 0.1244], ["N", 0.1667, 0.1667, 0.1244], ["N", 0.3333, 0.5, 0.1244], ["N", 0.5, 0.8333, 0.1244], ["N", 0.5, 0.3333, 0.1244], ["N", 0.6667, 0.6667, 0.1244], ["N", 0.8333, 1.0, 0.1244], ["N", 0.6667, 0.1667, 0.1244], ["N", 0.8333, 0.5, 0.1244], ["N", 0.0, 0.8333, 0.1244], ["N", 1.0, 0.3333, 0.1244], ["Ga", 0.1667, 0.6667, 0.1662], ["Ga", 0.3333, 1.0, 0.1662], ["Ga", 0.1667, 0.1667, 0.1662], ["Ga", 0.3333, 0.5, 0.1662], ["Ga", 0.5, 0.8333, 0.1662], ["Ga", 0.5, 0.3333, 0.1662], ["Ga", 0.6667, 0.6667, 0.1662], ["Ga", 0.8333, 1.0, 0.1662], ["Ga", 0.6667, 0.1667, 0.1662], ["Ga", 0.8333, 0.5, 0.1662], ["Ga", 0.0, 0.8333, 0.1662], ["Ga", 1.0, 0.3333, 0.1662], ["N", 0.0, 0.5, 0.1798], ["N", 0.1667, 0.8333, 0.1798], ["N", 0.0, 0.0, 0.1798], ["N", 0.1667, 0.3333, 0.1798], ["N", 0.3333, 0.6667, 0.1798], ["N", 0.3333, 0.1667, 0.1798], ["N", 0.5, 0.5, 0.1798], ["N", 0.6667, 0.8333, 0.1798], ["N", 0.5, 0.0, 0.1798], ["N", 0.6667, 0.3333, 0.1798], ["N", 0.8333, 0.6667, 0.1798], ["N", 0.8333, 0.1667, 0.1798], ["Ga", 0.0, 0.5, 0.2216], ["Ga", 0.1667, 0.8333, 0.2216], ["Ga", 0.0, 0.0, 0.2216], ["Ga", 0.1667, 0.3333, 0.2216], ["Ga", 0.3333, 0.6667, 0.2216], ["Ga", 0.3333, 0.1667, 0.2216], ["Ga", 0.5, 0.5, 0.2216], ["Ga", 0.6667, 0.8333, 0.2216], ["Ga", 0.5, 0.0, 0.2216], ["Ga", 0.6667, 0.3333, 0.2216], ["Ga", 0.8333, 0.6667, 0.2216], ["Ga", 0.8333, 0.1667, 0.2216], ["N", 0.1667, 0.6667, 0.2352], ["N", 0.3333, 1.0, 0.2352], ["N", 0.1667, 0.1667, 0.2352], ["N", 0.3333, 0.5, 0.2352], ["N", 0.5, 0.8333, 0.2352], ["N", 0.5, 0.3333, 0.2352], ["N", 0.6667, 0.6667, 0.2352], ["N", 0.8333, 1.0, 0.2352], ["N", 0.6667, 0.1667, 0.2352], ["N", 0.8333, 0.5, 0.2352], ["N", 0.0, 0.8333, 0.2352], ["N", 1.0, 0.3333, 0.2352], ["H", 0.3333, 1.0, 0.257], ["H", 0.1667, 0.1667, 0.257], ["H", 0.3333, 0.5, 0.257], ["H", 0.5, 0.8333, 0.257], ["H", 0.6667, 0.6667, 0.257], ["H", 0.6667, 0.1667, 0.257], ["H", 0.8333, 0.5, 0.257], ["H", 0.0, 0.8333, 0.257], ["H", 1.0, 0.3333, 0.257], ["Sn", 0.7497, 0.3416, 0.7139], ["O", 0.8092, 0.9731, 0.9135], ["O", 0.5161, 0.3493, 0.9083], ["O", 0.493, 0.4692, 0.6355], ["Sc", 0.999, 0.4216, 0.8579], ["Sc", 0.3428, 0.3195, 0.8858], ["O", 0.3236, 0.483, 0.9003], ["O", 0.6461, 0.3478, 0.9607], ["Sn", 0.8158, 0.0515, 0.832], ["O", 0.1726, 0.3451, 0.6366], ["O", 0.6942, 0.8584, 0.9627], ["O", 0.3509, 0.0144, 0.8169], ["O", 0.8997, 0.7922, 0.6895], ["O", 0.8113, 0.9275, 0.7453], ["Sc", 0.3427, 0.5181, 0.9416], ["O", 0.2593, 0.1677, 0.8533], ["O", 0.1851, 0.5856, 0.8493], ["O", 0.9457, 0.2482, 0.8378], ["O", 0.1269, 0.8137, 0.6427], ["Sc", 0.9894, 0.3183, 0.9392], ["O", 0.1683, 0.3582, 0.9595], ["O", 0.3429, 0.6828, 0.9616], ["O", 0.8501, 0.289, 0.686], ["O", 0.6426, 0.139, 0.9141], ["O", 0.6695, 0.0259, 0.7998], ["O", 0.3614, 0.5681, 0.7347], ["O", 0.8142, 0.4605, 0.7499], ["Sc", 0.8273, 0.8405, 0.6552], ["O", 0.5151, 0.9822, 0.6383], ["Sc", 0.476, 0.013, 0.7856], ["Sn", 0.8492, 0.8428, 0.9383], ["O", 0.3455, 0.0055, 0.9159], ["O", 0.7408, 0.478, 0.6849], ["O", 0.4975, 0.5099, 0.9608], ["Sn", 0.9003, 0.6665, 0.8308], ["O", 0.3525, 0.8076, 0.7966], ["O", 0.19, 0.4683, 0.6842], ["Sc", 0.3383, 0.6716, 0.8774], ["O", 0.2025, 0.6796, 0.9109], ["O", 0.691, 0.6973, 0.9136], ["O", 0.6879, 0.17, 0.7378], ["O", 0.8592, 0.4854, 0.851], ["O", 0.7967, 0.8794, 0.8118], ["Sn", 0.5027, 0.8196, 0.6626], ["Sc", 0.0129, 0.3592, 0.6598], ["Sc", 0.6888, 0.1529, 0.6587], ["O", 0.7515, 0.6653, 0.8573], ["O", 0.4062, 0.3733, 0.688], ["Sc", 0.3831, 0.1655, 0.7201], ["O", 0.6565, 0.2949, 0.6356], ["O", 0.0397, 0.6108, 0.6988], ["O", 0.3394, 0.1577, 0.961], ["O", 0.8286, 0.6732, 0.9607], ["O", 0.8565, 0.1855, 0.6366], ["O", 0.1891, 0.1506, 0.9063], ["Sc", 0.5296, 0.0228, 0.8781], ["O", 0.9068, 0.9691, 0.8616], ["Sn", 0.5401, 0.9901, 0.7202], ["Sn", 0.938, 0.6266, 0.6663], ["Sc", 0.5331, 0.3325, 0.66], ["O", 0.3822, 0.8222, 0.6963], ["Sn", 0.3349, 0.8335, 0.9365], ["O", 0.6779, 0.6248, 0.7398], ["O", 0.7323, 0.5803, 0.8033], ["O", 0.527, 0.6948, 0.8603], ["O", 0.9885, 0.4069, 0.9026], ["O", 0.4061, 0.0275, 0.7443], ["O", 0.5001, 0.8524, 0.9127], ["O", 0.6631, 0.8333, 0.6367], ["O", 0.9846, 0.5045, 0.639], ["Sc", 0.2237, 0.6274, 0.71], ["Sc", 0.5145, 0.1925, 0.9345], ["O", 0.8278, 0.673, 0.6374], ["Sn", 0.6691, 0.9987, 0.9371], ["Sc", 0.6599, 0.5144, 0.936], ["Sc", 0.009, 0.6269, 0.7626], ["O", 0.5041, 0.9965, 0.9616], ["O", 0.99, 0.4831, 0.9582], ["Sc", 0.3639, 0.6754, 0.7702], ["O", 0.6526, 0.9839, 0.686], ["O", 0.5491, 0.1987, 0.6921], ["Sc", 0.2335, 0.7995, 0.8295], ["O", 0.0099, 0.7949, 0.7518], ["O", 0.0706, 0.8265, 0.8495], ["Sn", 0.4969, 0.5241, 0.7185], ["O", 0.0134, 0.996, 0.9617], ["O", 0.1765, 0.6228, 0.7514], ["O", 0.5682, 0.2109, 0.8609], ["O", 0.2181, 0.0584, 0.698], ["Sn", 0.7148, 0.8222, 0.879], ["O", 0.3655, 0.8551, 0.8628], ["O", 0.0156, 0.867, 0.9127], ["Sn", 0.1804, 0.0163, 0.9365], ["Sc", 0.0888, 0.9921, 0.8718], ["Sn", 0.8621, 0.7932, 0.7308], ["Sc", 0.6444, 0.4384, 0.7713], ["Sn", 0.6806, 0.869, 0.7782], ["O", 0.5001, 0.4127, 0.8481], ["Sc", 0.9942, 0.5804, 0.9207], ["O", 0.3567, 0.6577, 0.638], ["O", 0.525, 0.8636, 0.7531], ["O", 0.8282, 0.1607, 0.9605], ["Sn", 0.4336, 0.2096, 0.8312], ["O", 0.7985, 0.5119, 0.9082], ["O", 0.5112, 0.6503, 0.6824], ["Sc", 0.5875, 0.6105, 0.8285], ["O", 0.6755, 0.9812, 0.8637], ["O", 0.3466, 0.1651, 0.6392], ["O", 0.0018, 0.9914, 0.6387], ["O", 0.04, 0.6622, 0.8044], ["Sc", 0.1807, 0.0084, 0.6592], ["O", 0.4859, 0.358, 0.7411], ["O", 0.1797, 0.8448, 0.96], ["Sc", 0.678, 0.4266, 0.8731], ["O", 0.5274, 0.6708, 0.7915], ["O", 0.5406, 0.2628, 0.7946], ["Sn", 0.3463, 0.482, 0.6594]]}, "structure_after_r2scan": {"lattice_angstrom": [[9.567, 5.524, 0.0], [-9.567, 5.524, 0.0], [0.0, 0.0, 46.885]], "sites_fractional": [["Ga", 0.9974, 0.4991, 0.5991], ["Ga", 0.1596, 0.826, 0.6025], ["Ga", 0.0018, 0.9994, 0.5985], ["Ga", 0.168, 0.3321, 0.5976], ["Ga", 0.3343, 0.6635, 0.5983], ["Ga", 0.3367, 0.166, 0.5998], ["Ga", 0.5006, 0.4959, 0.5968], ["Ga", 0.6634, 0.8322, 0.5972], ["Ga", 0.4986, 0.9952, 0.5991], ["Ga", 0.6665, 0.3262, 0.5971], ["Ga", 0.8317, 0.6643, 0.5974], ["Ga", 0.8367, 0.166, 0.5978], ["N", 0.1665, 0.6654, 0.5864], ["N", 0.3291, 0.9935, 0.5868], ["N", 0.1687, 0.165, 0.5852], ["N", 0.3346, 0.4986, 0.5841], ["N", 0.4974, 0.8301, 0.5842], ["N", 0.5008, 0.3289, 0.584], ["N", 0.6659, 0.6656, 0.5845], ["N", 0.8346, 0.9979, 0.5848], ["N", 0.6663, 0.1596, 0.5841], ["N", 0.8317, 0.4976, 0.5848], ["N", 1.0, 0.8311, 0.585], ["N", 0.0018, 0.3354, 0.5846], ["Ga", 0.1667, 0.6673, 0.544], ["Ga", 0.3322, 0.9986, 0.5444], ["Ga", 0.1673, 0.1664, 0.5434], ["Ga", 0.3334, 0.5001, 0.5428], ["Ga", 0.4995, 0.8333, 0.5429], ["Ga", 0.4997, 0.3322, 0.5429], ["Ga", 0.6667, 0.6666, 0.5429], ["Ga", 0.8339, 0.0, 0.5431], ["Ga", 0.6663, 0.1652, 0.543], ["Ga", 0.8332, 0.4997, 0.5431], ["Ga", 0.0009, 0.8334, 0.5435], ["Ga", 0.0003, 0.3341, 0.5431], ["N", 0.0, 0.5, 0.5294], ["N", 0.1667, 0.8333, 0.5294], ["N", 0.0, 0.0, 0.5294], ["N", 0.1667, 0.3333, 0.5294], ["N", 0.3333, 0.6667, 0.5294], ["N", 0.3333, 0.1667, 0.5294], ["N", 0.5, 0.5, 0.5294], ["N", 0.6667, 0.8333, 0.5294], ["N", 0.5, 0.0, 0.5294], ["N", 0.6667, 0.3333, 0.5294], ["N", 0.8333, 0.6667, 0.5294], ["N", 0.8333, 0.1667, 0.5294], ["Ga", 0.0, 0.5, 0.4876], ["Ga", 0.1667, 0.8333, 0.4876], ["Ga", 0.0, 0.0, 0.4876], ["Ga", 0.1667, 0.3333, 0.4876], ["Ga", 0.3333, 0.6667, 0.4876], ["Ga", 0.3333, 0.1667, 0.4876], ["Ga", 0.5, 0.5, 0.4876], ["Ga", 0.6667, 0.8333, 0.4876], ["Ga", 0.5, 0.0, 0.4876], ["Ga", 0.6667, 0.3333, 0.4876], ["Ga", 0.8333, 0.6667, 0.4876], ["Ga", 0.8333, 0.1667, 0.4876], ["N", 0.1667, 0.6667, 0.474], ["N", 0.3333, 1.0, 0.474], ["N", 0.1667, 0.1667, 0.474], ["N", 0.3333, 0.5, 0.474], ["N", 0.5, 0.8333, 0.474], ["N", 0.5, 0.3333, 0.474], ["N", 0.6667, 0.6667, 0.474], ["N", 0.8333, 1.0, 0.474], ["N", 0.6667, 0.1667, 0.474], ["N", 0.8333, 0.5, 0.474], ["N", 0.0, 0.8333, 0.474], ["N", 1.0, 0.3333, 0.474], ["Ga", 0.1667, 0.6667, 0.4323], ["Ga", 0.3333, 1.0, 0.4323], ["Ga", 0.1667, 0.1667, 0.4323], ["Ga", 0.3333, 0.5, 0.4323], ["Ga", 0.5, 0.8333, 0.4323], ["Ga", 0.5, 0.3333, 0.4323], ["Ga", 0.6667, 0.6667, 0.4323], ["Ga", 0.8333, 1.0, 0.4323], ["Ga", 0.6667, 0.1667, 0.4323], ["Ga", 0.8333, 0.5, 0.4323], ["Ga", 0.0, 0.8333, 0.4323], ["Ga", 1.0, 0.3333, 0.4323], ["N", 0.0, 0.5, 0.4186], ["N", 0.1667, 0.8333, 0.4186], ["N", 0.0, 0.0, 0.4186], ["N", 0.1667, 0.3333, 0.4186], ["N", 0.3333, 0.6667, 0.4186], ["N", 0.3333, 0.1667, 0.4186], ["N", 0.5, 0.5, 0.4186], ["N", 0.6667, 0.8333, 0.4186], ["N", 0.5, 0.0, 0.4186], ["N", 0.6667, 0.3333, 0.4186], ["N", 0.8333, 0.6667, 0.4186], ["N", 0.8333, 0.1667, 0.4186], ["Ga", 0.0, 0.5, 0.3769], ["Ga", 0.1667, 0.8333, 0.3769], ["Ga", 0.0, 0.0, 0.3769], ["Ga", 0.1667, 0.3333, 0.3769], ["Ga", 0.3333, 0.6667, 0.3769], ["Ga", 0.3333, 0.1667, 0.3769], ["Ga", 0.5, 0.5, 0.3769], ["Ga", 0.6667, 0.8333, 0.3769], ["Ga", 0.5, 0.0, 0.3769], ["Ga", 0.6667, 0.3333, 0.3769], ["Ga", 0.8333, 0.6667, 0.3769], ["Ga", 0.8333, 0.1667, 0.3769], ["N", 0.1667, 0.6667, 0.3632], ["N", 0.3333, 1.0, 0.3632], ["N", 0.1667, 0.1667, 0.3632], ["N", 0.3333, 0.5, 0.3632], ["N", 0.5, 0.8333, 0.3632], ["N", 0.5, 0.3333, 0.3632], ["N", 0.6667, 0.6667, 0.3632], ["N", 0.8333, 1.0, 0.3632], ["N", 0.6667, 0.1667, 0.3632], ["N", 0.8333, 0.5, 0.3632], ["N", 0.0, 0.8333, 0.3632], ["N", 1.0, 0.3333, 0.3632], ["H", 0.3333, 1.0, 0.3414], ["H", 0.1667, 0.1667, 0.3414], ["H", 0.3333, 0.5, 0.3414], ["H", 0.5, 0.8333, 0.3414], ["H", 0.6667, 0.6667, 0.3414], ["H", 0.6667, 0.1667, 0.3414], ["H", 0.8333, 0.5, 0.3414], ["H", 0.0, 0.8333, 0.3414], ["H", 1.0, 0.3333, 0.3414], ["Ga", 0.9984, 0.5011, 0.9978], ["Ga", 0.1672, 0.8361, 0.9998], ["Ga", 0.0021, 0.0037, 0.0011], ["Ga", 0.1668, 0.3373, 0.9991], ["Ga", 0.3345, 0.6719, 0.001], ["Ga", 0.3354, 0.1699, 1.0], ["Ga", 0.5002, 0.5025, 0.9999], ["Ga", 0.6682, 0.8358, 0.0013], ["Ga", 0.5, 0.0021, 0.0014], ["Ga", 0.6655, 0.3379, 0.999], ["Ga", 0.8341, 0.6698, 0.0], ["Ga", 0.8317, 0.1667, 0.0003], ["N", 0.1641, 0.6674, 0.0129], ["N", 0.3332, 0.0016, 0.0141], ["N", 0.1687, 0.1719, 0.0131], ["N", 0.3329, 0.5031, 0.0134], ["N", 0.502, 0.8365, 0.0145], ["N", 0.4993, 0.3363, 0.0139], ["N", 0.667, 0.6684, 0.0139], ["N", 0.836, 0.0035, 0.0144], ["N", 0.6669, 0.171, 0.0133], ["N", 0.8343, 0.5026, 0.0128], ["N", 0.0013, 0.8355, 0.0137], ["N", 0.9991, 0.3354, 0.0128], ["Ga", 0.1656, 0.6664, 0.0549], ["Ga", 0.3331, 0.0002, 0.0555], ["Ga", 0.1673, 0.1679, 0.0551], ["Ga", 0.3333, 0.5001, 0.0551], ["Ga", 0.5004, 0.8337, 0.0558], ["Ga", 0.5, 0.3337, 0.0552], ["Ga", 0.6667, 0.6666, 0.0554], ["Ga", 0.8339, 0.0007, 0.0557], ["Ga", 0.6669, 0.1678, 0.0551], ["Ga", 0.8337, 0.5002, 0.0547], ["Ga", 0.0002, 0.8332, 0.0553], ["Ga", 0.0001, 0.334, 0.0548], ["N", 0.0, 0.5, 0.069], ["N", 0.1667, 0.8333, 0.069], ["N", 0.0, 0.0, 0.069], ["N", 0.1667, 0.3333, 0.069], ["N", 0.3333, 0.6667, 0.069], ["N", 0.3333, 0.1667, 0.069], ["N", 0.5, 0.5, 0.069], ["N", 0.6667, 0.8333, 0.069], ["N", 0.5, 0.0, 0.069], ["N", 0.6667, 0.3333, 0.069], ["N", 0.8333, 0.6667, 0.069], ["N", 0.8333, 0.1667, 0.069], ["Ga", 0.0, 0.5, 0.1108], ["Ga", 0.1667, 0.8333, 0.1108], ["Ga", 0.0, 0.0, 0.1108], ["Ga", 0.1667, 0.3333, 0.1108], ["Ga", 0.3333, 0.6667, 0.1108], ["Ga", 0.3333, 0.1667, 0.1108], ["Ga", 0.5, 0.5, 0.1108], ["Ga", 0.6667, 0.8333, 0.1108], ["Ga", 0.5, 0.0, 0.1108], ["Ga", 0.6667, 0.3333, 0.1108], ["Ga", 0.8333, 0.6667, 0.1108], ["Ga", 0.8333, 0.1667, 0.1108], ["N", 0.1667, 0.6667, 0.1244], ["N", 0.3333, 1.0, 0.1244], ["N", 0.1667, 0.1667, 0.1244], ["N", 0.3333, 0.5, 0.1244], ["N", 0.5, 0.8333, 0.1244], ["N", 0.5, 0.3333, 0.1244], ["N", 0.6667, 0.6667, 0.1244], ["N", 0.8333, 1.0, 0.1244], ["N", 0.6667, 0.1667, 0.1244], ["N", 0.8333, 0.5, 0.1244], ["N", 0.0, 0.8333, 0.1244], ["N", 1.0, 0.3333, 0.1244], ["Ga", 0.1667, 0.6667, 0.1662], ["Ga", 0.3333, 1.0, 0.1662], ["Ga", 0.1667, 0.1667, 0.1662], ["Ga", 0.3333, 0.5, 0.1662], ["Ga", 0.5, 0.8333, 0.1662], ["Ga", 0.5, 0.3333, 0.1662], ["Ga", 0.6667, 0.6667, 0.1662], ["Ga", 0.8333, 1.0, 0.1662], ["Ga", 0.6667, 0.1667, 0.1662], ["Ga", 0.8333, 0.5, 0.1662], ["Ga", 0.0, 0.8333, 0.1662], ["Ga", 1.0, 0.3333, 0.1662], ["N", 0.0, 0.5, 0.1798], ["N", 0.1667, 0.8333, 0.1798], ["N", 0.0, 0.0, 0.1798], ["N", 0.1667, 0.3333, 0.1798], ["N", 0.3333, 0.6667, 0.1798], ["N", 0.3333, 0.1667, 0.1798], ["N", 0.5, 0.5, 0.1798], ["N", 0.6667, 0.8333, 0.1798], ["N", 0.5, 0.0, 0.1798], ["N", 0.6667, 0.3333, 0.1798], ["N", 0.8333, 0.6667, 0.1798], ["N", 0.8333, 0.1667, 0.1798], ["Ga", 0.0, 0.5, 0.2216], ["Ga", 0.1667, 0.8333, 0.2216], ["Ga", 0.0, 0.0, 0.2216], ["Ga", 0.1667, 0.3333, 0.2216], ["Ga", 0.3333, 0.6667, 0.2216], ["Ga", 0.3333, 0.1667, 0.2216], ["Ga", 0.5, 0.5, 0.2216], ["Ga", 0.6667, 0.8333, 0.2216], ["Ga", 0.5, 0.0, 0.2216], ["Ga", 0.6667, 0.3333, 0.2216], ["Ga", 0.8333, 0.6667, 0.2216], ["Ga", 0.8333, 0.1667, 0.2216], ["N", 0.1667, 0.6667, 0.2352], ["N", 0.3333, 1.0, 0.2352], ["N", 0.1667, 0.1667, 0.2352], ["N", 0.3333, 0.5, 0.2352], ["N", 0.5, 0.8333, 0.2352], ["N", 0.5, 0.3333, 0.2352], ["N", 0.6667, 0.6667, 0.2352], ["N", 0.8333, 1.0, 0.2352], ["N", 0.6667, 0.1667, 0.2352], ["N", 0.8333, 0.5, 0.2352], ["N", 0.0, 0.8333, 0.2352], ["N", 1.0, 0.3333, 0.2352], ["H", 0.3333, 1.0, 0.257], ["H", 0.1667, 0.1667, 0.257], ["H", 0.3333, 0.5, 0.257], ["H", 0.5, 0.8333, 0.257], ["H", 0.6667, 0.6667, 0.257], ["H", 0.6667, 0.1667, 0.257], ["H", 0.8333, 0.5, 0.257], ["H", 0.0, 0.8333, 0.257], ["H", 1.0, 0.3333, 0.257], ["Sn", 0.7482, 0.3438, 0.7136], ["O", 0.8075, 0.9755, 0.9133], ["O", 0.5158, 0.353, 0.9081], ["O", 0.491, 0.4698, 0.6356], ["Sc", 0.9966, 0.4222, 0.8576], ["Sc", 0.3413, 0.3217, 0.8857], ["O", 0.3217, 0.4847, 0.9002], ["O", 0.645, 0.3498, 0.9605], ["Sn", 0.8114, 0.0523, 0.8319], ["O", 0.1725, 0.3479, 0.6366], ["O", 0.6928, 0.86, 0.9625], ["O", 0.347, 0.0183, 0.8168], ["O", 0.9007, 0.7946, 0.6895], ["O", 0.808, 0.9276, 0.7453], ["Sc", 0.3402, 0.5204, 0.9414], ["O", 0.2566, 0.1703, 0.8532], ["O", 0.1818, 0.5864, 0.8493], ["O", 0.9435, 0.2482, 0.8372], ["O", 0.1252, 0.813, 0.6424], ["Sc", 0.9867, 0.319, 0.9387], ["O", 0.1658, 0.3597, 0.9593], ["O", 0.3411, 0.6843, 0.9616], ["O", 0.8484, 0.2896, 0.6861], ["O", 0.642, 0.141, 0.9142], ["O", 0.6694, 0.0318, 0.7996], ["O", 0.3577, 0.5712, 0.7348], ["O", 0.8114, 0.4615, 0.7495], ["Sc", 0.8269, 0.8406, 0.6552], ["O", 0.5149, 0.9826, 0.6383], ["Sc", 0.4749, 0.0208, 0.7853], ["Sn", 0.8479, 0.8451, 0.938], ["O", 0.3441, 0.0066, 0.9157], ["O", 0.7401, 0.4784, 0.6843], ["O", 0.4943, 0.5107, 0.9606], ["Sn", 0.8977, 0.6675, 0.8307], ["O", 0.3518, 0.8144, 0.7964], ["O", 0.1893, 0.4697, 0.6842], ["Sc", 0.3355, 0.6723, 0.8773], ["O", 0.2019, 0.6814, 0.911], ["O", 0.6896, 0.6999, 0.9133], ["O", 0.6845, 0.1728, 0.7375], ["O", 0.857, 0.487, 0.851], ["O", 0.79, 0.8797, 0.8117], ["Sn", 0.5019, 0.8208, 0.6629], ["Sc", 0.0121, 0.3587, 0.6601], ["Sc", 0.6881, 0.1543, 0.6586], ["O", 0.7491, 0.6665, 0.8571], ["O", 0.4047, 0.3751, 0.6885], ["Sc", 0.378, 0.1718, 0.7201], ["O", 0.6533, 0.2944, 0.6356], ["O", 0.0358, 0.6095, 0.6986], ["O", 0.3382, 0.1584, 0.9609], ["O", 0.8271, 0.6756, 0.9605], ["O", 0.8555, 0.1862, 0.6366], ["O", 0.189, 0.1521, 0.9063], ["Sc", 0.526, 0.0238, 0.8782], ["O", 0.9035, 0.9704, 0.8613], ["Sn", 0.5348, 0.9945, 0.7199], ["Sn", 0.9371, 0.6264, 0.6659], ["Sc", 0.5305, 0.3331, 0.66], ["O", 0.3793, 0.8241, 0.6961], ["Sn", 0.3337, 0.8351, 0.9365], ["O", 0.6756, 0.6248, 0.739], ["O", 0.7298, 0.5808, 0.8031], ["O", 0.5255, 0.6961, 0.8601], ["O", 0.9873, 0.4091, 0.9022], ["O", 0.4029, 0.0334, 0.7439], ["O", 0.4984, 0.8542, 0.9126], ["O", 0.6632, 0.8352, 0.6369], ["O", 0.9835, 0.503, 0.639], ["Sc", 0.2209, 0.6291, 0.7101], ["Sc", 0.5134, 0.1954, 0.9341], ["O", 0.8266, 0.6733, 0.6372], ["Sn", 0.6677, 0.0003, 0.937], ["Sc", 0.6584, 0.5169, 0.9359], ["Sc", 0.0057, 0.6276, 0.7628], ["O", 0.5028, 0.9967, 0.9615], ["O", 0.9879, 0.4839, 0.9579], ["Sc", 0.3607, 0.6806, 0.7703], ["O", 0.6492, 0.9858, 0.6865], ["O", 0.5447, 0.2008, 0.6922], ["Sc", 0.2319, 0.8042, 0.8292], ["O", 0.0041, 0.7948, 0.7522], ["O", 0.0673, 0.829, 0.8491], ["Sn", 0.4923, 0.5264, 0.719], ["O", 0.0126, 0.9972, 0.9615], ["O", 0.1752, 0.6297, 0.7513], ["O", 0.563, 0.212, 0.8612], ["O", 0.2142, 0.0629, 0.6978], ["Sn", 0.7126, 0.8237, 0.8788], ["O", 0.363, 0.8563, 0.8627], ["O", 0.0142, 0.8692, 0.9125], ["Sn", 0.1792, 0.017, 0.9363], ["Sc", 0.0866, 0.9944, 0.8716], ["Sn", 0.8587, 0.7939, 0.7307], ["Sc", 0.6418, 0.4378, 0.7714], ["Sn", 0.6768, 0.8732, 0.778], ["O", 0.498, 0.4146, 0.8476], ["Sc", 0.9926, 0.5814, 0.9204], ["O", 0.3584, 0.6593, 0.638], ["O", 0.5226, 0.8698, 0.7529], ["O", 0.8277, 0.1623, 0.9604], ["Sn", 0.431, 0.2123, 0.8312], ["O", 0.7975, 0.5155, 0.908], ["O", 0.5096, 0.6518, 0.6827], ["Sc", 0.5862, 0.6147, 0.8278], ["O", 0.6717, 0.9816, 0.8635], ["O", 0.344, 0.165, 0.6393], ["O", 0.0013, 0.9904, 0.6384], ["O", 0.0373, 0.6637, 0.8045], ["Sc", 0.1788, 0.0079, 0.6593], ["O", 0.4796, 0.3618, 0.7422], ["O", 0.1787, 0.8461, 0.9598], ["Sc", 0.6761, 0.4301, 0.873], ["O", 0.525, 0.6746, 0.7911], ["O", 0.5387, 0.261, 0.7946], ["Sn", 0.3456, 0.4839, 0.6596]]}, "definitions": "The barrier for holes is the channel's valence edge less the insulator's, and that for electrons is the insulator's conduction edge less the channel's. By our own rule, the glass's valence edge passes over one filled level for every 20 anions, which in oxides usually puts it 0.2 to 0.7 eV under the highest, and with nitrogen can put it further. Its conduction edge passes over up to as many empty levels that are spread over fewer than ten atoms.", "run_times": ["r²SCAN and HSE06 on the channel's crystal (4 atoms): 11 s on 16 vCPUs (Intel Xeon).", "melt, quench and vibrations of the glass with PET-MAD, 6 runs (108 atoms): 2,103 to 2,204 s each on 4 vCPUs (AMD EPYC).", "r²SCAN relaxation of the glass in the DFT code, 6 runs (108 atoms): 97 to 537 s each on 16 vCPUs (AMD EPYC).", "levels of the glass in the DFT code, once with HSE06 and twice with dielectric-dependent PBE0, 6 runs (108 atoms): 332 to 601 s each on 16 vCPUs (AMD EPYC, Intel Xeon).", "melt and quench of the insulator on the channel with PET-MAD, 10 runs (285 atoms): 939 to 1,798 s each on 16 vCPUs (AMD EPYC, Intel Xeon).", "r²SCAN relaxation of the stack in the DFT code, 10 runs (375 atoms): 354 to 692 s each on 16 vCPUs (AMD EPYC, Intel Xeon)."]}